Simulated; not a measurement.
{"formula": "UP2S6", "space_group": "P4_2/m", "property": "orbital make-up of the electronic states", "method": {"name": "r²SCAN+rVV10, with Löwdin's projections of the states", "program": "our DFT code", "known_error": "In our tests on 61 crystals, our DFT code and VASP agreed within 0.05 eV on a centre and 1 point on a share nine times in ten, but another choice of orbitals often changes a share by 10 to 60% of itself, and typically moves a centre by 0.1 eV, or by 0.3 for an early metal's d and 0.7 for a metal's p."}, "notes": ["Our DFT code projects the states on free atoms' orbitals, made orthogonal by Löwdin's method, and our own script averages over energy, so counts and shares are approximate.", "A shell's centre is the mean energy of the middle 80% of its filled states, over all its element's atoms, and its marks are the means around their 10% and 90% points. Its count includes its share of the bonds, so a formally empty shell has one too.", "Energies are from the valence-band top, and states are counted down to −12 eV, or −17 for U 6d, P 3p and S 3p. A shell may have gaps between its marks, so its centre is a mean and needn't be a level. Weight in a distant band can pull a mark far out, and the centre too.", "In reality the 5f states of U are much changed by spin–orbit coupling and by correlation, which are left out, so their figures are only a rough guide.", "The shares of the highest filled and the lowest empty state are means over any states that are degenerate with them. Those within 0.3 eV can differ, since a flatter band nearby can outweigh that state.", "The rest of the states lies in shells that aren't named, such as most elements' outer s, or in no orbital, as between the atoms. Most metals' empty p shells aren't projected on, so their neighbours' counts and shares take in part of that weight.", "The d shell of U is wide enough to take in part of the neighbours' states, so its weight in the filled states can be too high.", "The remaining notes are on the crystal's structure and ground state.", "A partly filled 5f shell has several states in r²SCAN, and a calculation can end in one that is up to 0.1 eV per atom above the lowest, with another gap and another ranking of the magnetic orders.", "The ground state's moments on uranium are the spins alone, without the orbital moments that spin–orbit coupling brings. The real moments on uranium, and their order, may be quite different, or they may vanish.", "r²SCAN puts the filled 5f levels of uranium too high and the empty ones too low, so the real gap may be much wider than r²SCAN's.", "The ground state's two gaps alone don't show whether spin–orbit coupling has inverted the bands.", "With spin–orbit coupling a gap in r²SCAN+rVV10 is usually too narrow, unless the bands are inverted, so it needn't be nearer the real one than the gap without.", "r²SCAN+rVV10 can choose the wrong magnetic order, or give one to a crystal that really has none."], "structure": {"cell": {"a": 6.825, "c": 9.769}, "sites": [["U", "2e", 0, 0, 0.25], ["P", "4j", 0.0597, 0.3467, 0], ["S", "4j", 0.1831, 0.8271, 0], ["S", "8k", 0.218, 0.3203, 0.1731]], "relaxed_in": "r²SCAN+rVV10", "starting_structure": "a calculated one from the Materials Project"}, "values": {"filled_shells": {"U 6d": {"electrons_per_atom": 2.3, "centre_eV": null, "lower_mark_eV": null, "upper_mark_eV": -1.8}, "U 5f": {"electrons_per_atom": 2.9, "centre_eV": -0.73, "lower_mark_eV": -2.7, "upper_mark_eV": -0.1}, "P 3p": {"electrons_per_atom": 2.9, "centre_eV": null, "lower_mark_eV": null, "upper_mark_eV": -3.7}, "S 3p": {"electrons_per_atom": 4.4, "centre_eV": -3.0, "lower_mark_eV": -6.3, "upper_mark_eV": -1.3}}, "shares_within_0.3_eV_of_the_valence_band_top_percent": {"U 5f": 89, "S 3p": 8, "U 6d": 1, "the rest": 1}, "shares_within_0.3_eV_of_the_conduction_band_bottom_percent": {"U 5f": 85, "S 3p": 9, "U 6d": 2, "P 3p": 1, "the rest": 3}, "shares_of_the_highest_filled_state_percent": {"U 5f": 80, "S 3p": 16, "U 6d": 3, "the rest": 1}, "shares_of_the_lowest_empty_state_percent": {"U 5f": 87, "S 3p": 4, "U 6d": 2, "P 3p": 2, "the rest": 5}, "other_spins_edge_below_the_valence_band_top_eV": 0.92, "other_spins_edge_above_the_conduction_band_bottom_eV": 0.92, "top_and_bottom_have_opposite_spins": false}, "ground_state": {"method": "r²SCAN+rVV10", "program": "our DFT code", "energy_above_hull_meV_per_atom": 0, "magnetic_order": "ferromagnetic"}, "notes_on_the_results": {"notes": ["Part of U 6d lies far down, among the s bands, which pull its lower mark down to −13.8 eV, and can pull its centre too, which comes out at −4.91 eV, so neither is given as a value.", "Part of P 3p lies far down, among the s bands, which pull its lower mark down to −13.6 eV, and can pull its centre too, which comes out at −7.78 eV, so neither is given as a value."]}, "run_times": {"this_property": ["Our DFT code, r²SCAN+rVV10 single point with density of states (18 atoms, 75 k-points, 384-point k-mesh for the density of states, spin-polarised): 92 s on 16 vCPUs (AMD EPYC)."]}}